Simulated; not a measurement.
{"formula": "Rb4HoTm3Se8", "space_group": "R-3m", "property": "effective masses", "method": {"name": "r²SCAN+rVV10 without spin–orbit coupling or phonons, as the bare bands' conductivity masses, averaged over each edge's carriers at 300 K", "program": "Our DFT code and BoltzTraP2 26.3.1", "known_error": "We have no test with 4f electrons in the core, and in our tests against HSE06 with spin–orbit coupling, r²SCAN's mean masses were 8% off for the electrons of 12 semiconductors and 13% off for the holes of nine, which were mostly too light."}, "notes": ["A carrier's mass is the harmonic mean over directions.", "The distance to the next band is the least at one k-point, among the states within 0.1 eV of the edge.", "Real 4f levels, which are left out, can lie within the gap, and then take the place of a band edge.", "Spin–orbit coupling splits a degenerate valence top, and can make the holes' density-of-states mass lighter.", "The calculated cell is nearly 4 copies of a smaller one. That folds the bands, so the next band can be the same one, brought from another wavevector.", "The remaining notes are on the crystal's structure and ground state.", "Ho and Tm are calculated as trivalent, with their 4f electrons held in the core, so those moments and levels are left out. Their PAW files are pslibrary's, regenerated with an added f projector that was set by agreement with VASP.", "Tm's empty 4f level may really lie below the conduction band, and narrow the gap.", "The gap in r²SCAN+rVV10 is usually too narrow, unless a real 4f level lies inside it."], "values": {"electron_mass_mₑ": 0.51, "electron_masses_by_direction_mₑ": {"in the ab plane": 0.46, "along c": 0.67}, "electron_density_of_states_mass_mₑ": 1.2, "effective_density_of_conduction_states_at_300_K_per_cm3": 3.5e+19, "distance_to_the_next_conduction_band_eV": 0.0, "hole_mass_mₑ": 0.69, "hole_masses_by_direction_mₑ": {"in the ab plane": 0.49, "along c": 3.6}, "hole_density_of_states_mass_mₑ": 1.4, "effective_density_of_valence_states_at_300_K_per_cm3": 4.2e+19, "distance_to_the_next_valence_band_eV": 0.0}, "structure": {"cell": {"a": 8.285, "c": 23.657}, "sites": [["Rb", "3a", 0, 0, 0], ["Rb", "9e", 0.5, 0, 0], ["Ho", "3b", 0, 0, 0.5], ["Tm", "9d", 0.5, 0, 0.5], ["Se", "6c", 0, 0, 0.2315], ["Se", "18h", 0.1657, 0.8343, 0.1015]], "relaxed_in": "r²SCAN+rVV10", "starting_structure": "a calculated one from the Alexandria database"}, "ground_state": {"method": "r²SCAN+rVV10", "program": "our DFT code", "energy_above_hull_meV_per_atom": 0, "magnetic_order_without_4f_moments": "none"}, "notes_on_the_results": {"notes": ["Three bands meet at the conduction bottom, to within 5 meV.", "Two bands meet at the valence top, to within 5 meV."]}, "run_times": {"this_property": ["Our DFT code, r²SCAN+rVV10 single point with band energies, 6 runs (16 atoms, 25 k-points): from 19 s (bands at 19 k-points) to 73 s (bands at 320 k-points) on 16 vCPUs (Intel Xeon), summing to 3.9 min.", "BoltzTraP2, band interpolation and Boltzmann transport (16 atoms, 6 bands, 521 irreducible k-points): 14 s on 4 vCPUs (AMD EPYC).", "Together these used 64 vCPU-minutes."]}}